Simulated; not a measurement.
{"formula": "Cs2NiO2", "space_group": "I4/mmm", "property": "effective masses", "method": {"name": "r²SCAN+U+rVV10 without spin–orbit coupling or phonons, as the bare bands' conductivity masses, averaged over each edge's carriers at 300 K", "program": "The DFT code and BoltzTraP2 26.3.1"}, "notes": ["A carrier's mass is the harmonic mean over directions.", "The distance to the next band is the least at one k-point, among the states within 0.1 eV of the edge.", "The masses are averaged over magnetic domains.", "The moments are held in their order, which a real crystal may have lost at 300 K. Another order, even of nearly the same energy, can halve or double a heavy mass.", "Values are capped at 50 mₑ. A heavier mass is only rough, and the interpolation's noise can make it far too light.", "These masses can depend strongly on the U, and with the same U two codes differed by a quarter in one of our tests. Real carriers in such a crystal may hop as small polarons, which are left out.", "The remaining notes are on the crystal's structure and ground state.", "In our tests on oxides, the gap in r²SCAN with a U missed measured ones by 0.5 eV on average, and was about as often too wide as too narrow.", "r²SCAN+U+rVV10 can choose the wrong magnetic order, or give one to a crystal that really has none."], "caution": "Some of these results are doubtful; see the notes after them.", "values": {"electron_mass_mₑ": "over 50", "electron_masses_by_direction_mₑ": {"in the ab plane": 35, "along c": "over 50"}, "electron_density_of_states_mass_mₑ": 22, "effective_density_of_conduction_states_at_300_K_per_cm3": 2.5e+21, "distance_to_the_next_conduction_band_of_its_spin_eV": 0.0, "hole_mass_mₑ": 20, "hole_masses_by_direction_mₑ": {"in the ab plane": 24, "along c": 15}, "hole_density_of_states_mass_mₑ": 19, "effective_density_of_valence_states_at_300_K_per_cm3": 2.1e+21, "distance_to_the_next_valence_band_of_its_spin_eV": 0.0}, "structure": {"cell": {"a": 4.336, "c": 13.553}, "sites": [["Cs", "4e", 0, 0, 0.3477], ["Ni", "2a", 0, 0, 0], ["O", "4e", 0, 0, 0.1248]], "relaxed_in": "r²SCAN+U+rVV10 (U = 2.4 eV on Ni)", "starting_structure": "a calculated one from the Materials Project"}, "ground_state": {"method": "r²SCAN+U+rVV10", "program": "dft", "energy_above_hull_meV_per_atom": 0, "magnetic_order": "antiferromagnetic"}, "notes_on_the_results": {"notes": ["Electrons: 35.2 mₑ in the ab plane and 340 along c, with a harmonic mean of 50. Their density-of-states mass, with all bands and valleys, is 21.6 mₑ. At the edge's own wavevector, the next band of its spin lies 0.07 eV higher. Among the states within 0.1 eV of the edge, that vertical distance falls to zero.", "The magnetic cell is twice as large as the crystal's primitive cell. That folds the bands, so the next band can be the same one, brought from another wavevector."], "on_the_method": {"known_error": "We have no test on magnets or on bands as narrow as its electrons' and holes', whose masses depend strongly on the functional and the U, and whose real carriers often hop as small polarons."}}, "run_times": {"this_property": ["r²SCAN+U+rVV10 single point with band energies, 4 runs (10 atoms, 144 k-points, spin-polarised): from 24 s (bands at 301 k-points) to 27 s (bands at 64 k-points) on 16 vCPUs, summing to 99 s.", "BoltzTraP2, band interpolation and Boltzmann transport (10 atoms, 10 bands, 325 irreducible k-points): 5 s on 4 vCPUs (AMD EPYC).", "Together these used 27 vCPU-minutes."]}}